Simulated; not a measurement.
{"formula": "Zn", "space_group": "P6_3/mmc", "property": "Seebeck coefficient against doping and temperature", "of": {"carriers": "holes"}, "method": {"name": "Boltzmann equation at a constant relaxation time, on r²SCAN's bands with spin–orbit coupling", "program": "The DFT code and BoltzTraP2 26.3.1", "known_error": "In our tests on six undoped semimetals at 300 K, it had the wrong sign in four, and missed the measured coefficients by 9 to 177 μV/K. In later tests with the DFT code on ScAs and WSi₂, whose bands overlap by over 1 eV, it had the right signs, and missed their small coefficients by up to 7 μV/K. Our only test on a doped crystal whose bands overlap by over 0.1 eV in r²SCAN was Cu₃SbSe₄, which is really a semiconductor, and there it missed measured coefficients by up to 340 μV/K."}, "notes": ["Each mass is that of one parabolic band with as many holes and the same conductivity or Seebeck coefficient. Those are of the holes alone, and count the undoped crystal's own among them.", "The values without an axis are for grains of all orientations side by side.", "While one sign of carrier conducts, the coefficient depends on how the relaxation time changes with energy, and not on its length. The second set of values has scattering in proportion to the density of states, which in doped crystals missed measurements by more, nearly always falling short, and sometimes had the wrong sign. Among undoped semimetals it had the measured sign in CoSi, NbP, NbAs, TaAs and ScAs, but on r²SCAN's bands not in Fe₂VAl.", "Doping only moves the Fermi level in the static crystal's bands, which is crude at 10²¹ per cm³. Phonon drag and polarons are left out, and whether the crystal can be so doped or so heated isn't calculated."], "caution": "Some of these results are doubtful; see the notes after them.", "values": {"seebeck_coefficient_microvolt_per_K": null}, "structure": {"cell": {"a": 2.623, "c": 4.813}, "sites": [["Zn", "2c", "1/3", "2/3", 0.25]], "relaxed_in": "r²SCAN", "starting_structure": "a measured one from the Crystallography Open Database"}, "ground_state": {"method": "r²SCAN", "program": "dft", "energy_above_hull_meV_per_atom": 0, "magnetic_order": "none"}, "notes_on_the_results": {"notes": ["The interpolation misses further points by about 26 meV and puts a band edge 166 meV beyond every calculated level, which is more than our check allows. So the figures are only a guide, and aren't counted as this crystal's values.", "The undoped crystal's own electrons and holes change the coefficient by 10 μV/K or more up to 10²⁰ per cm³ at 300 K, up to 10²¹ at 600 K and up to 10²¹ at 900 K, and the second set's often at heavier doping and lower temperature too. Those values hang on the overlap, and on giving electrons and holes the same relaxation time. r²SCAN can close a real gap.", "The bands have an overlap of 4.64 eV, against an overlap of 4.51 eV without spin–orbit coupling. A narrow gap or an overlap can change much with the method, and these results with it.", "Within 0.3 eV of their top, the valence bands have maxima at a point near k = (0.27, 0.27, 0) (6 valleys). Here k is in the reciprocal axes of the conventional cell. Valleys with a barrier of under 15 meV between them count as one.", "BoltzTraP2 interpolated the bands from 610 k-points that symmetry leaves distinct, and misses further points in and around the overlap by about 26 meV.", "If the real crystal has a gap, even HSE06 may leave it too narrow or closed, since the structure was relaxed without one, which can move the bonds that set it.", "The undoped values hang on the overlap, and the coefficient above all on the assumption that electrons and holes have the same relaxation time. At 300, 600 and 900 K the two sets disagree even in its sign, so the bands alone don't settle it.", "The highest power factor is sought among the dopings of 10¹⁷ to 10²¹ per cm³ that give the coefficient the carriers' own sign, and leave the Fermi level within 0.5 eV of the overlap. At 900 K it is still rising at one of those limits. At 300, 600 and 900 K its coefficient is under 100 μV/K in size, so the carriers' own conduction of heat would leave a poor thermoelectric.", "The remaining notes are on the crystal's structure and ground state.", "Its volume ends 6% smaller than in the measured structure from which it began, which is beyond the usual error."]}, "run_times": {"this_property": ["r²SCAN+SOC single point with band energies, 3 runs (2 atoms, 2,304 k-points): from 11 s (bands at 285 k-points) to 13 s (bands at 245 k-points) on 4 vCPUs (AMD EPYC), summing to 36 s.", "BoltzTraP2, band interpolation and Boltzmann transport (2 atoms, 4 bands, 610 irreducible k-points): 31 s on 4 vCPUs (AMD EPYC).", "BoltzTraP2, band interpolation and search for valleys (2 atoms, 4 bands, 610 irreducible k-points): 17 s on 4 vCPUs (AMD EPYC).", "Together these used 5.6 vCPU-minutes."]}}